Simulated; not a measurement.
{"title": "Cl• breaking the last Ge–Ge back bond of (*Ge)GeCl₃, on Si₀.₅Ge₀.₅(100)-(2×1), with one Cl on each dimer atom (after 2 Cl₂), at site 3", "sort": "a radical's attack on the last back bond", "process": "chemical etching, by neutral molecules or atoms in a vacuum, with no ions, light or solvent", "equation": "(*Ge)GeCl₃ + Cl(g) → *Ge• + GeCl₄(g)", "notation": "A star marks an atom that is bound to the rest of the solid, a dot a dangling bond, and (g) one molecule or atom in the gas.", "surface": "Si₀.₅Ge₀.₅(100)-(2×1), with one Cl on each dimer atom. The surface had already been through (*Ge)₂(*SiCl)GeCl + Cl₂(g) → (*Ge)₂GeCl₂ + *SiCl₂. Then came (*Ge)₂GeCl₂ + Cl₂(g) → (*Ge)GeCl₃ + *GeCl. Each earlier step gave the lowest such product that a search found, whatever its barrier.", "molecules": ["Cl, chlorine atom"], "series": [{"series": "A radical breaks one of a surface atom's bonds (the surface: Si₀.₅Ge₀.₅(100)-(2×1), with one Cl on each dimer atom; the site: 3; the bond: to *Ge (a back bond); the atom's end groups: Cl₃; the atom's bonds to the solid: 1; the atom that the radical attacks: the reacting one; the earlier steps: 2 × Cl₂)", "what_changes": "the etchant", "here": "Cl"}, {"series": "A radical breaks one of a surface atom's bonds (the etchant: Cl; the atom's end groups: Cl₃; the atom's bonds to the solid: 1; the atom that the radical attacks: the reacting one; the earlier steps: 2 × Cl₂; the kind of bond: one to the solid)", "what_changes": "the surface and its site", "here": "Si₀.₅Ge₀.₅(100)-(2×1), with one Cl on each dimer atom; site 3; (*Ge)GeCl₃; bond to *Ge (a back bond)"}, {"series": "A radical breaks one of a surface atom's bonds (the etchant: Cl; the surface: Si₀.₅Ge₀.₅(100)-(2×1), with one Cl on each dimer atom; the site: 3; the atom's end groups at first: Cl; the atom that the radical attacks: the reacting one; the kind of bond: one to the solid; the earlier steps' gas: Cl₂)", "what_changes": "the number of earlier steps on that atom, and where an atom has unlike bonds the one that breaks", "here": "2, (*Ge)GeCl₃, bond to *Ge (a back bond)"}, {"series": "A radical breaks one of a surface atom's bonds (the etchant: X; the surface: Si₀.₅Ge₀.₅(100)-(2×1), with one X on each dimer atom; the site: atom 52, (*Ge)GeX₃; the bond: to *Ge (a back bond); the atom's end groups: X₃; the atom's bonds to the solid: 1; the atom that the radical attacks: the reacting one; the earlier steps: 2 × X₂)", "what_changes": "the halogen X", "here": "Cl"}], "method": {"slab": "The slab was cut from the bulk crystal, with 7 atomic layers and an H-capped back. The lowest 2 layers and their H are held. For this record DFT relaxed all but the 32 held atoms of the slab's 84 (Ge₂₈Si₂₈H₁₆Cl₁₂), in a periodic cell of 11.07 by 11.07 Å at 90° (1.22 nm²) that is 30 Å high.", "dft": "Plane-wave PAW DFT, with a cutoff of 510 eV (around which the plane waves fade out), a 2×2 mesh of k-points shifted from Γ by 0.5 and 0.5 of a step, Gaussian smearing of 0.01 eV and a dipole correction. Each gas is one molecule in a box, at the same cutoff. Structures were converged on r²SCAN+rVV10's own forces, to 0.03 eV/Å unless a doubt says otherwise, by our optimiser, in which a learned potential only chooses the next point. Each energy is then a single point with a search for lower electronic states, magnetic ones included. The values in HSE06-D3(BJ), rev-vdW-DF2 and RPBE are such single points on r²SCAN+rVV10's structures, and not those methods' own minima or saddles. RPBE has no dispersion term, so can put a state that dispersion binds, as it does a large adsorbed molecule, far too high.", "search": "Paths were searched with the potential PET-MAD (PET-MAD-S 1.6, learned from r²SCAN without spin), with D3(BJ) added. From 1 choice of reacting atoms it relaxed 95 poses with the bonds half made, tried to climb from 1 of them to saddles, and drove the bonds from 10 other starts, and found 10 paths, repeats included. 3 of the lowest paths were then tried in DFT. The record gives one that runs downhill from the gas if there is one, and otherwise the lowest, preferring those without side reactions. Each saddle has a negative curvature in DFT, and was followed down on both sides. A lower path, or another reaction altogether, may exist. Any barrier between the gas and the path's start wasn't searched for in DFT. Beside those counts, a second search from 21 new starts, with another learned potential, offered DFT two further paths. The path that is given came from it. Paths that begin after some other reaction were refused. The lowest product was also sought by a second search, from new starts. In a further try DFT led the etchant to the bond along 5 open lines, which PET-MAD had helped to choose. On a line, one of the etchant's atoms was held near points 0.2 Å apart while the rest relaxed roughly, and was then let go. Saddles were sought freely from the humps of any line that ended as asked. Of 5 starts, 4 gave the step's new bonds with no other change, and 1 took the etchant to another atom or bond. That gave no sound path that is over 0.1 eV lower.", "clusters": "A value “on a cluster” is the slab's in HSE06-D3(BJ), plus the named method's less HSE06-D3(BJ)'s on H9Cl4Ge4Si, which is cut from each structure around the reacting atoms, with H on its 9 cut bonds. A gas is its own cluster. Those runs are the DFT code's, all-electron and scalar-relativistic, with the functionals in x2c-TZVPPall with added diffuse functions, and with no counterpoise correction. CCSD(T) is on restricted Hartree–Fock orbitals, with a frozen core and frozen natural orbitals, in x2c-TZVPPall, and MP2 adds the step to x2c-QZVPPall with diffuse functions, without extrapolating. Whatever the cluster leaves out, such as most of a molecule's binding by dispersion, stays the hybrid's. As a test of the cut, the change from r²SCAN+rVV10 to HSE06-D3(BJ) in the barrier differs by 0.01 eV between cluster and slab, or 2% of that value.", "zero_point_terms": "They are harmonic, from the vibrations of 9 atoms at and around the reacting bonds, with all the others held.", "warnings": "The optimiser's points go through the program's interface for dynamics, which can warn of a trajectory's energy whenever the search jumps to an unrelated structure. A real change of electronic state at a given structure shows against its single point, and is then listed as a doubt."}, "known_errors": ["For five abstractions of H from silanes and germane by H or Br atoms in the gas, whose measured activation energies are 0.03 to 0.22 eV, r²SCAN+rVV10 and HSE06-D3(BJ) gave no barrier, and CCSD(T) on r²SCAN+rVV10's paths was 67% too low, so all missed our mark. The highest step of one atom's removal didn't predict the measured activation energies of eight whole etches of Si and SiO₂, and missed our mark. Three of those, all by halogens or their atoms, had a stage for which no path to a stable product was found, and the other five were off by 0.8 eV on average (about 80%).", "In a random 44 steps with a whole barrier, a harder search from another seed moved that by a mean 0.04 eV (3%), and lowered no highest saddle by over 0.05 eV, but in two it found only a barrier 0.3 or 0.5 eV (5 or 48%) higher. Of eight with a partial or stray path, it lowered one by 1.05 eV (75% of those barriers' mean). Of 11 with no barrier, it gave a saddle in one. ", "Energies are electronic ones, extrapolated to no smearing, with no zero-point, thermal or entropy terms and no spin–orbit coupling. They hold for this slab and coverage, and the slab's size wasn't varied for this case.", "A surface that earlier steps prepared may not be in its lowest form. ", "The earlier steps leave the group in a pit, where its neighbours' new atoms can press on it, and its leaving relieves that strain. ", "A radical's barrier depends on the side from which it comes, and even a harder search can miss the best side. "], "doubts": ["Semilocal DFT spreads an unpaired electron too widely, which usually lowers a radical's barriers, and can remove them.", "Spin–orbit coupling is left out. It lowers a free halogen atom more than a bound one, so energies from the gas are too low, slightly for Cl and most for I.", "The alloy is one random arrangement, with each layer half Ge and every dimer Si–Ge, whereas Ge gathers at a real face.", "Some of these results are doubtful; see the notes after them."], "reacting_bonds": {"mechanism_searched": "The radical binds to the reacting Ge atom, and the bond parts. An attack on the bond's other atom is another step.", "site_and_mechanism": "directly", "bonds_to_form": ["Ge52–Cl85"], "bonds_to_break": ["Ge52–Ge44"]}, "outcome": "One saddle was found on the path.", "values": [{"quantity": "barrier", "definition": "The energy of the saddle less that of the path's start.", "eV": {"r²SCAN+rVV10": 0.4, "CCSD(T) on a cluster": 0.61, "HSE06-D3(BJ)": 0.47, "rev-vdW-DF2": 0.24, "RPBE": 0.42, "ωB97M-V on a cluster": 0.56}, "agreement": "The slab's 3 methods with dispersion span 0.23 eV, or 58% of r²SCAN+rVV10's value.", "zero_point_term_to_add_eV": {"r²SCAN+rVV10": -0.01}}, {"quantity": "saddle's energy from the gas", "definition": "The energy of the saddle less that of the reactants apart. It's negative where the saddle lies below the gas's level.", "eV": {"r²SCAN+rVV10": 0.03, "CCSD(T) on a cluster": 0.5, "HSE06-D3(BJ)": 0.17, "rev-vdW-DF2": -0.23, "RPBE": 0.28, "ωB97M-V on a cluster": 0.35}, "agreement": "The slab's 3 methods with dispersion disagree on the sign, and span 0.40 eV.", "zero_point_term_to_add_eV": {"r²SCAN+rVV10": 0.0}}, {"quantity": "reverse barrier", "definition": "The energy of the saddle less that of the path's end.", "eV": {"r²SCAN+rVV10": 3.68, "CCSD(T) on a cluster": null, "HSE06-D3(BJ)": 3.72, "rev-vdW-DF2": 3.28, "RPBE": 4.89, "ωB97M-V on a cluster": null}, "agreement": "The slab's 3 methods with dispersion span 0.44 eV, or 12% of r²SCAN+rVV10's value.", "zero_point_term_to_add_eV": {"r²SCAN+rVV10": -0.02}}, {"quantity": "largest rise", "definition": "Each method's own largest rise from one state to a later one, between the reactants and the products, among the states that it calculated. In r²SCAN+rVV10 it's from the path's start to the saddle.", "eV": {"r²SCAN+rVV10": 0.4, "CCSD(T) on a cluster": 0.61, "HSE06-D3(BJ)": 0.47, "rev-vdW-DF2": 0.33, "RPBE": 0.42, "ωB97M-V on a cluster": 0.56}, "agreement": "The slab's 3 methods with dispersion span 0.14 eV, or 35% of r²SCAN+rVV10's value.", "zero_point_term_to_add_eV": {"r²SCAN+rVV10": -0.01}}, {"quantity": "adsorption energy", "definition": "The energy of the path's start less that of the reactants apart. It's negative where the gas binds, before it reacts. Only places near the reacting sites were searched.", "eV": {"r²SCAN+rVV10": -0.37, "CCSD(T) on a cluster": -0.12, "HSE06-D3(BJ)": -0.3, "rev-vdW-DF2": -0.47, "RPBE": -0.14, "ωB97M-V on a cluster": -0.21}, "agreement": "The slab's 3 methods with dispersion agree on the sign, and span 0.17 eV, or 46% of r²SCAN+rVV10's value. RPBE, without dispersion, has the same sign as r²SCAN+rVV10.", "zero_point_term_to_add_eV": {"r²SCAN+rVV10": 0.01}}, {"quantity": "reaction energy", "definition": "The energy of the products apart less that of the reactants apart. It's negative where the step releases energy. The surface after was relaxed from this path's end, and may not be in its lowest form.", "eV": {"r²SCAN+rVV10": -3.31, "CCSD(T) on a cluster": null, "HSE06-D3(BJ)": -3.11, "rev-vdW-DF2": -3.19, "RPBE": -4.83, "ωB97M-V on a cluster": null}, "agreement": "The slab's 3 methods with dispersion agree on the sign, and span 0.20 eV, or 6% of r²SCAN+rVV10's value. RPBE, without dispersion, has the same sign as r²SCAN+rVV10.", "zero_point_term_to_add_eV": {"r²SCAN+rVV10": 0.02}}, {"quantity": "reaction energy before anything leaves", "definition": "The energy of the path's end less that of the reactants apart.", "eV": {"r²SCAN+rVV10": -3.66, "CCSD(T) on a cluster": null, "HSE06-D3(BJ)": -3.55, "rev-vdW-DF2": -3.51, "RPBE": -4.61, "ωB97M-V on a cluster": null}, "agreement": "The slab's 3 methods with dispersion agree on the sign, and span 0.15 eV, or 4% of r²SCAN+rVV10's value. RPBE, without dispersion, has the same sign as r²SCAN+rVV10.", "zero_point_term_to_add_eV": {"r²SCAN+rVV10": 0.02}}, {"quantity": "desorption energy of what leaves", "definition": "The energy of the products apart less that of the path's end. It includes the surface's relaxation afterwards, and no barrier to it was searched for.", "eV": {"r²SCAN+rVV10": 0.34, "CCSD(T) on a cluster": null, "HSE06-D3(BJ)": 0.44, "rev-vdW-DF2": 0.33, "RPBE": -0.21, "ωB97M-V on a cluster": null}, "agreement": "The slab's 3 methods with dispersion agree on the sign, and span 0.11 eV, or 32% of r²SCAN+rVV10's value. RPBE, without dispersion, has the opposite sign to r²SCAN+rVV10.", "zero_point_term_to_add_eV": {"r²SCAN+rVV10": -0.01}}], "rate_constants": {"about": "log₁₀ of rates in s⁻¹ over one saddle at one site, by harmonic transition-state theory. Each takes its method's energies, and r²SCAN+rVV10's quantum vibrations of the atoms that the zero-point terms cover, with those under 50 cm⁻¹ raised to that. The spread is that of the methods with dispersion. It isn't the whole error, since tunnelling, other paths, anharmonic motion and the other atoms' entropy are left out. None is given where a barrier is too low for the theory, or from a molecule that the method binds by under 3kT. They haven't been checked against measurements, and aren't rates of growth or etching.", "tables": [{"of": "From the gas over the saddle. It's for a free site and an ideal gas at 1 Torr, and holds while adsorbed molecules mostly desorb again. None is given where they would mostly fill the site.", "rates": [{"celsius": 25, "log10_per_second": {"r²SCAN+rVV10": 3.4, "CCSD(T) on a cluster": -4.5, "HSE06-D3(BJ)": 1.1, "rev-vdW-DF2": null, "RPBE": -0.8, "ωB97M-V on a cluster": -2.1}}, {"celsius": 250, "log10_per_second": {"r²SCAN+rVV10": 3.7, "CCSD(T) on a cluster": -0.8, "HSE06-D3(BJ)": 2.4, "rev-vdW-DF2": null, "RPBE": 1.3, "ωB97M-V on a cluster": 0.6}}, {"celsius": 600, "log10_per_second": {"r²SCAN+rVV10": 4.0, "CCSD(T) on a cluster": 1.3, "HSE06-D3(BJ)": 3.2, "rev-vdW-DF2": null, "RPBE": 2.5, "ωB97M-V on a cluster": 2.1}}]}, {"of": "From the path's start over the saddle. The molecule can desorb instead, so this doesn't rank gases by how readily they react.", "rates": [{"celsius": 25, "log10_per_second": {"r²SCAN+rVV10": 5.5, "CCSD(T) on a cluster": 1.9, "HSE06-D3(BJ)": 4.4, "rev-vdW-DF2": 8.2, "RPBE": 5.1, "ωB97M-V on a cluster": 2.8}, "spread_in_decades": 6.3}, {"celsius": 250, "log10_per_second": {"r²SCAN+rVV10": 8.4, "CCSD(T) on a cluster": null, "HSE06-D3(BJ)": 7.8, "rev-vdW-DF2": 10.0, "RPBE": null, "ωB97M-V on a cluster": 6.9}}, {"celsius": 600, "log10_per_second": {"r²SCAN+rVV10": 9.9, "CCSD(T) on a cluster": null, "HSE06-D3(BJ)": 9.6, "rev-vdW-DF2": 10.9, "RPBE": null, "ωB97M-V on a cluster": null}}]}, {"of": "Backwards from the path's end over the saddle. The molecule can desorb instead, so this doesn't rank gases by how readily they react.", "rates": [{"celsius": 25, "log10_per_second": {"r²SCAN+rVV10": -50.0, "HSE06-D3(BJ)": -50.6, "rev-vdW-DF2": -43.2, "RPBE": null}, "spread_in_decades": 7.4}, {"celsius": 250, "log10_per_second": {"r²SCAN+rVV10": -23.3, "HSE06-D3(BJ)": -23.7, "rev-vdW-DF2": -19.4, "RPBE": null}, "spread_in_decades": 4.3}, {"celsius": 600, "log10_per_second": {"r²SCAN+rVV10": -9.1, "HSE06-D3(BJ)": -9.3, "rev-vdW-DF2": -6.8, "RPBE": null}, "spread_in_decades": 2.5}]}]}, "notes": ["A separate search over sites and conformers found no product of this equation alone that lies more than 0.05 eV below this path's.", "In the potential, 1 of the 10 paths that were found reached the product with no saddle.", "CCSD(T) on a cluster gave no energy for the path's end and the surface after the step. A closed shell or a doublet on the cluster can't stand for the slab's spin.", "ωB97M-V on a cluster gave no energy for the path's end and the surface after the step. A closed shell or a doublet on the cluster can't stand for the slab's spin."], "states": {"about": "All of these are r²SCAN+rVV10's, unless a key names another method. An atom's number is its place in the cell, and a bonded neighbour is any atom within about 1.3 times the sum of the covalent radii, which at a saddle can be a mere contact. Energies count from the surface before the step, with any arriving gas far away. An imaginary wavenumber is from DFT's curvature along a direction that the optimiser's model gave, so its size is a lower limit. Bader's charges are left out where their basins were doubtful, and on a slab with covalent bonds between like atoms, where their signs can mislead. Löwdin's are on another scale, and are too positive by the electrons that their orbitals miss, as their mean shows. Atoms' moments are Hirshfeld's. A slab's gap and edges are those of the whole thin slab at its k-points, surface states and underside included, so they aren't the material's own. Those points omit Γ, so they can overstate even the slab's gap, and serve only to compare states. Where a molecule has no bound empty level, its LUMO is a state of its box. The dipole is the whole cell's, and is positive where its positive end is on top.", "in_order": [{"state": "the surface before the step", "is": "a minimum", "lengths_Å": {"Ge52–Ge44": 2.57}, "bonded_neighbours_Å": {"Ge44": "Si51 2.42, Ge36 2.51, Ge39 2.52, Ge52 2.57", "Ge52": "Cl76 2.17, Cl83 2.17, Cl81 2.18, Ge44 2.57"}, "loewdin_charges_e": {"Ge44": 0.02, "Ge52": 0.72, "mean of all atoms": 0.04}, "gap_eV": {"r²SCAN+rVV10": 1.59, "HSE06-D3(BJ)": 2.04}, "band_edges_from_the_vacuum_eV": {"r²SCAN+rVV10": {"highest_filled": -6.58, "lowest_empty": -4.99}, "HSE06-D3(BJ)": {"highest_filled": -6.87, "lowest_empty": -4.83}}, "dipole_e_Å": -1.06}, {"state": "the arriving gas", "is": "an atom of Cl", "bonded_neighbours_Å": {"Cl85": "none"}, "loewdin_charges_e": {"Cl85": 0.01, "mean of all atoms": 0.01}, "moments_muB": {"molecule": 1.0, "Cl85": 1.0}}, {"state": "the path's start", "is": "a minimum", "energy_eV": -0.37, "lengths_Å": {"Ge52–Cl85": 3.85, "Ge52–Ge44": 2.58}, "bonded_neighbours_Å": {"Ge44": "Si51 2.42, Ge36 2.51, Ge39 2.53, Ge52 2.58", "Ge52": "Cl76 2.16, Cl81 2.17, Cl83 2.21, Ge44 2.58", "Cl85": "none"}, "loewdin_charges_e": {"Ge44": 0.02, "Ge52": 0.7, "Cl85": -0.18, "mean of all atoms": 0.04}, "moments_muB": {"cell": 1.0, "Cl85": 0.76, "Cl83": 0.19}, "gap_eV": {"r²SCAN+rVV10": 0.82, "HSE06-D3(BJ)": 1.47}, "dipole_e_Å": -1.31}, {"state": "the saddle", "is": "a saddle", "energy_eV": 0.03, "lengths_Å": {"Ge52–Cl85": 2.73, "Ge52–Ge44": 2.7}, "angles_deg": {"Ge44–Ge52–Cl85": 128}, "imaginary_wavenumber_per_cm": 145, "bonded_neighbours_Å": {"Ge44": "Si51 2.39, Ge36 2.52, Ge39 2.54, Ge52 2.70", "Ge52": "Cl76 2.16, Cl81 2.20, Cl83 2.39, Cl85 2.73, Ge44 2.70", "Cl85": "Ge52 2.73"}, "loewdin_charges_e": {"Ge44": 0.04, "Ge52": 0.7, "Cl85": -0.16, "mean of all atoms": 0.04}, "moments_muB": {"cell": 1.0, "Cl85": 0.59, "Cl83": 0.29}, "gap_eV": {"r²SCAN+rVV10": 0.26, "HSE06-D3(BJ)": 0.82}, "dipole_e_Å": -1.14}, {"state": "the path's end", "is": "a minimum", "energy_eV": -3.66, "lengths_Å": {"Ge52–Cl85": 2.11, "Ge52–Ge44": 6.38}, "bonded_neighbours_Å": {"Ge44": "Si51 2.38, Ge36 2.42, Ge39 2.44", "Ge52": "Cl81 2.11, Cl85 2.11, Cl76 2.12, Cl83 2.12", "Cl85": "Ge52 2.11"}, "loewdin_charges_e": {"Ge44": 0.01, "Ge52": 1.04, "Cl85": -0.19, "mean of all atoms": 0.04}, "moments_muB": {"cell": -1.0, "Ge44": -0.47}, "gap_eV": {"r²SCAN+rVV10": 0.82, "HSE06-D3(BJ)": 1.15}, "dipole_e_Å": -0.86}, {"state": "the surface after the step", "is": "a minimum", "bonded_neighbours_Å": {"Ge44": "Si51 2.38, Ge36 2.42, Ge39 2.44"}, "loewdin_charges_e": {"Ge44": 0.01, "mean of all atoms": 0.04}, "moments_muB": {"cell": -1.0, "Ge44": -0.47}, "gap_eV": {"r²SCAN+rVV10": 0.81, "HSE06-D3(BJ)": 1.14}, "band_edges_from_the_vacuum_eV": {"r²SCAN+rVV10": {"highest_filled": -5.82, "lowest_empty": -5.01}, "HSE06-D3(BJ)": {"highest_filled": -6.03, "lowest_empty": -4.89}}, "dipole_e_Å": -0.86}, {"state": "the leaving gas", "is": "a molecule of GeCl₄", "lengths_Å": {"Ge52–Cl85": 2.11}, "bonded_neighbours_Å": {"Ge52": "Cl85 2.11, Cl76 2.11, Cl81 2.11, Cl83 2.12", "Cl85": "Ge52 2.11"}, "loewdin_charges_e": {"Ge52": 1.06, "Cl85": -0.19, "mean of all atoms": 0.06}, "homo_lumo_gap_eV": {"r²SCAN+rVV10": 5.29, "HSE06-D3(BJ)": 6.33}}]}, "structures": {"about": "Positions in Å of the reacting groups and the atoms that hold them, with the vacuum along +z. The minima and saddles are r²SCAN+rVV10's. The slab is periodic in its plane, so two bonded atoms may be printed a cell apart.", "the path's start": "Ge36 5.59 2.76 12.56; Ge39 8.29 0.05 12.75; Ge44 6.72 1.32 14.27; Si51 4.72 0.34 15.22; Ge52 7.41 1.93 16.69; Cl76 8.78 2.72 18.15; Cl81 5.53 2.43 17.66; Cl83 7.89 -0.22 16.96; Cl85 7.39 -0.63 19.57", "the saddle": "Ge36 5.60 2.76 12.57; Ge39 8.28 0.04 12.78; Ge44 6.71 1.32 14.31; Si51 4.70 0.34 15.17; Ge52 7.32 1.76 16.91; Cl76 8.88 2.70 18.06; Cl81 5.48 2.56 17.82; Cl83 8.23 -0.41 16.52; Cl85 7.35 -0.05 18.95", "the path's end": "Ge36 5.55 2.79 12.41; Ge39 8.30 0.01 12.60; Ge44 6.83 1.42 13.94; Si51 5.01 0.49 15.16; Ge52 7.38 3.29 20.02; Cl76 8.06 5.28 19.77; Cl81 5.31 3.18 19.57; Cl83 8.44 2.02 18.69; Cl85 7.71 2.66 22.00"}, "notes_on_the_results": {"doubts": ["The layer is crowded, with a Cl of the reacting atom 3.06 Å from another atom's, and the energies include that strain or its relief.", "Another proposed path, which might be lower, came to nothing in DFT. It reacted in another way first."]}, "run_times": ["search for the lowest product with the learned potential PET-MAD and D3(BJ), 3 runs (82 to 85 atoms): 91 to 207 s each on 16 vCPUs (AMD EPYC, Intel Xeon).", "r²SCAN+rVV10 relaxation, with the learned potential PET-MAD choosing the steps, 14 runs (80 to 85 atoms): 36 to 963 s each on 16 vCPUs (AMD EPYC, AMD EPYC 9755, Intel Xeon, Intel Xeon Platinum 8375C).", "r²SCAN+rVV10 single point, with a search for lower electronic states, 17 runs (80 to 85 atoms): 76 to 743 s each on 16 vCPUs (AMD EPYC, AMD EPYC 9755, Intel Xeon).", "r²SCAN+rVV10 relaxation of a molecule in the DFT code, with the learned potential PET-MAD choosing the steps, 4 runs (1 to 5 atoms): 10 to 75 s each on 8 vCPUs (AMD EPYC).", "r²SCAN+rVV10 single point of a molecule in the DFT code, with a search for lower electronic states, 4 runs (1 to 5 atoms): 13 to 127 s each on 8 vCPUs (AMD EPYC).", "relaxations with the learned potential PET-MAD and D3(BJ) (84 atoms): 281 s on 8 vCPUs (AMD EPYC).", "search for the step's paths with the learned potential PET-MAD and D3(BJ) (85 atoms): 675 s on 16 vCPUs (AMD EPYC).", "starts for a second search with the learned potential PET-MAD and D3(BJ) (85 atoms): 249 s on 8 vCPUs (AMD EPYC).", "searches for saddles and their ends with a learned potential, and not DFT (85 atoms): 56 s on one shared H100.", "single points on a second search's paths with the learned potential PET-MAD and D3(BJ) (85 atoms): 99 s on 4 vCPUs (AMD EPYC).", "r²SCAN+rVV10 search for saddles and their ends in the DFT code, with the learned potential PET-MAD choosing the steps (85 atoms): 9,886 s on 16 vCPUs (Intel Xeon).", "first guesses at the step's saddles with the learned potential PET-MAD and D3(BJ) (85 atoms): 89 s on 16 vCPUs (Intel Xeon).", "relaxations with a learned potential, and not DFT (80 atoms): 10 s on one shared H100.", "checks of the proposed structures with the learned potential PET-MAD and D3(BJ) (85 atoms): 48 s on 8 vCPUs (Intel Xeon).", "rev-vdW-DF2 single point of a molecule in the DFT code, with a search for lower electronic states, 2 runs (1 to 5 atoms): 12 to 102 s each on 8 vCPUs (AMD EPYC).", "RPBE single point of a molecule in the DFT code, with a search for lower electronic states, 2 runs (1 to 5 atoms): 7 to 35 s each on 8 vCPUs (AMD EPYC).", "HSE06-D3(BJ) single point of a molecule in the DFT code, with a search for lower electronic states, 2 runs (1 to 5 atoms): 16 to 33 s each on 8 vCPUs (AMD EPYC).", "rev-vdW-DF2 single point, with a search for lower electronic states (84 atoms): 75 s on 16 vCPUs (AMD EPYC).", "RPBE single point, with a search for lower electronic states (84 atoms): 65 s on 16 vCPUs (Intel Xeon).", "HSE06-D3(BJ) single point, with a search for lower electronic states (84 atoms): 19 s on one H100.", "rev-vdW-DF2 single points on 4 structures in the DFT code, with a search for lower electronic states (85 atoms): 1,295 s on 16 vCPUs (Intel Xeon).", "RPBE single points on 4 structures in the DFT code, with a search for lower electronic states (85 atoms): 637 s on 16 vCPUs (AMD EPYC 9755).", "HSE06-D3(BJ) single points on 4 structures in the DFT code, with a search for lower electronic states (85 atoms): 78 s on one H100.", "r²SCAN+rVV10 force constants by finite differences in the DFT code, 5 runs (80 to 85 atoms): 559 to 4,131 s each on 16 vCPUs (AMD EPYC, Intel Xeon).", "r²SCAN+rVV10 force constants by finite differences in the DFT code, 2 runs (1 to 5 atoms): 77 to 80 s each on 8 vCPUs (AMD EPYC).", "search for open lines to the bond with the learned potential PET-MAD and D3(BJ) (85 atoms): 965 s on 16 vCPUs (AMD EPYC).", "r²SCAN+rVV10 search for a direct attack in the DFT code, with the learned potential PET-MAD choosing the steps, 5 runs (85 atoms): 2,788 to 6,358 s each on 16 vCPUs (AMD EPYC, Intel Xeon).", "single points of a molecule or a capped cluster in HSE06-D3(BJ), ωB97M-V, r²SCAN+rVV10, in a triple-zeta basis, in the DFT code, 5 runs (1 to 18 atoms): 4 to 420 s each on 8 vCPUs (AMD EPYC, Intel Xeon).", "CCSD(T) of a molecule or a capped cluster in a triple-zeta basis, with MP2 in a quadruple-zeta one, in the DFT code, 3 runs (17 to 18 atoms): 120 to 1,942 s each on 32 vCPUs (AMD EPYC, Intel Xeon).", "CCSD(T) of a molecule or a capped cluster in a triple-zeta basis, with MP2 in a quadruple-zeta one, in the DFT code (1 atoms): 3 s on 8 vCPUs (AMD EPYC).", "CCSD(T) of a molecule or a capped cluster in a triple-zeta basis, with MP2 in a quadruple-zeta one, in the DFT code (5 atoms): 26 s on 16 vCPUs (AMD EPYC)."]}